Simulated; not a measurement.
{"formula": "SrSF", "space_group": "Cmce", "property": "point defect", "of": {"defect": "interstitial H"}, "method": {"name": "HSE06 supercell at one k-point, with the atoms held where r²SCAN left them after a search in PBEsol, and corrected for its size", "program": "VASP 6.6.1, with our DFT code for the band gap and the permittivities, and pydefect 0.10.1 for the correction", "known_error": "Hydrogen's levels were 0.09 eV from measured ones on average in eight semiconductors; it binds localised holes less deeply than our study in r²SCAN, by up to 2 eV in the widest gaps."}, "notes": ["Charges from +1 to −1 were calculated, in a supercell of 72 atoms whose images lie 12.1 Å apart. There, at one mean-value k-point, away from Γ, VASP relaxed twelve defect structures with PBEsol, and then, with r²SCAN, the best at each charge that the defect held. A relaxation stops, often at its first step in the second functional, once it is predicted to gain under 4 meV more in the first or 8 meV in the second, and that gain is counted. One that runs out of steps may have up to 50 meV left. The size correction (after Kumagai and Oba) uses a static permittivity of 8.3 to 8.6 by axis.", "Only its likeliest places were calculated, so a lower one may have been missed. Only the nearest neighbours are listed, so longer bonds may be left out.", "The remaining notes are on the crystal's structure and ground state.", "The gap in r²SCAN is typically 20 to 30% too narrow, by our tests."], "caution": "Some of these results are doubtful; see the notes after them.", "structure": {"cell": {"a": 13.201, "b": 6.047, "c": 6.042}, "sites": [["Sr", "8d", 0.1489, 0, 0], ["S", "8f", 0, 0.1234, 0.3766], ["F", "8e", 0.25, 0.2573, 0.25]], "relaxed_in": "r²SCAN", "starting_structure": "a calculated one from the Alexandria database"}, "values": {"host_band_gap_eV": 2.72, "stable_charges": null, "transition_levels": [{"charges": "+1/-1", "above_valence_band_eV": null, "below_conduction_band_eV": null}]}, "ground_state": {"method": "r²SCAN", "program": "our DFT code", "energy_above_hull_meV_per_atom": 13, "magnetic_order": "none"}, "notes_on_the_results": {"notes": ["VASP then ran HSE06 on four of the defect's structures and on the perfect cell, with the atoms held. Those are the states that were stable in r²SCAN or might become so, and the hybrid hasn't tested any other charge. The valence-band top is the perfect cell's highest level, moved by r²SCAN's step from its k-point to the true top, and the gap of 2.7 eV is HSE06's by our DFT code.", "As the Fermi level rises through the gap, the defect's charge seems to go from +1 to −1. (+1/−1) isn't settled: at a charge of 0, the study in r²SCAN, with self-interaction taken out, traps its hole, and the hybrid binds it less than that study does, and by under 0.6 eV if at all, on a structure from that study. Whatever that state's energy, the charges +1 and −1 cross 0.55 eV above the valence-band top and 2.17 eV below the conduction-band bottom, so the acceptor level is at least that deep. The charge of +1 may not be stable at all, since the state at a charge of 0 may lie lower.", "Counting from the valence-band top, the study from r²SCAN's energies, in the same gap, has (+1/0) unsettled at 0.30 eV; (0/−1) at 0.70 eV. That study's energy at a charge of 0 isn't plain r²SCAN's, whose self-interaction tends to spread a carrier. The trapped hole's energy is taken from its orbital, as calculated in the same structure without that carrier.", "At a charge of +1, it has 1 S at 1.35 Å. At a charge of −1, it has 2 S at 1.55 Å.", "With self-interaction taken out, the study in r²SCAN traps a hole 0.70 eV from the valence-band top, at a charge of 0. Methods can differ by half an eV or more on such a carrier, even on one structure.", "In r²SCAN the lowest state at a charge of −1 came from the proton's own structure, and lies 0.43 eV below the best from the other starting structures.", "These further numbers aren't settled. A state at a charge of 0 isn't counted, since a carrier is bound less than in r²SCAN with its self-interaction taken out. If it is counted, then by HSE06's own states, at +1, 0 and −1, the metastable (0/−1) lies 0.32 eV above the valence-band top.", "HSE06 often makes so wide a gap too narrow, by a few tenths of an eV or, in the widest, by over 2 eV, so levels may lie further from one edge or both than is given, and one just inside the true gap may be missed."]}, "run_times": {"this_property": ["Our DFT code, r²SCAN single point (12 atoms, 36 k-points): 10 s on 4 vCPUs (Intel Xeon Platinum 8259CL).", "Our DFT code, HSE06 single point with band energies (12 atoms, 36 k-points, bands at 3 k-points): 50 s on 16 vCPUs (AMD EPYC).", "Our DFT code, r²SCAN single point with band energies (12 atoms, 90 k-points, bands at 4 k-points): 10 s on 4 vCPUs (AMD EPYC).", "Our DFT code, r²SCAN DFPT Γ-point phonons, permittivity and Born charges with their ground state (12 atoms, 64 k-points, further k-points of its own for the field's response): 41 s on 16 vCPUs (AMD EPYC).", "pydefect, finite-size charge corrections, 28 runs: 2 to 4 s each on 4 vCPUs, summing to 67 s.", "Its runs, timed or not, include those on the perfect crystal, and the semilocal search for the defect's structures."]}}